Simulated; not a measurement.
{"material": "amorphous Ge₂₂Sb₂₂Te₃₂Se₂₄", "nominal_atomic_percent": {"Ge": 22.0, "Sb": 22.0, "Se": 24.0, "Te": 32.0}, "how_its_cells_were_made": "A learned potential (a NEP) cooled 6 melts of about 100 atoms (starting temperature 1200 K) at 0.7 to 2.1 K/ps, under 0.3 GPa, and another, PET-MAD, annealed them. VASP, in r²SCAN+rVV10 without spin, then relaxed each glass's atoms and volume at 0 K. The melts were cooled under a load, which was chosen to bring six trial glasses near their measured densities. So fast a quench leaves more disorder than a real glass has, and the composition may really crystallise or unmix.", "cell": "Number 5 of 6. One cell's values scatter about the glass's.", "atoms_in_the_cell": {"Ge": 22, "Sb": 22, "Se": 24, "Te": 32}, "structure": {"method": "A learned potential's quench, last relaxed in r²SCAN+rVV10 by our DFT code.", "cubic_cell_side_angstrom": 14.764, "positions_angstrom": {"Ge": [[8.69, 1.82, 3.69], [9.13, 6.4, 6.87], [6.98, 7.64, 4.09], [9.39, 8.12, 8.73], [1.34, 7.1, 7.68], [4.33, 11.78, 11.43], [0.79, 0.14, 10.11], [7.88, 13.76, 11.82], [9.57, 10.81, 0.79], [10.36, 3.84, 12.75], [11.6, 10.84, 7.19], [11.45, 5.48, 9.9], [8.89, 11.92, 4.74], [12.4, 12.49, 8.91], [11.61, 6.5, 6.54], [12.58, 1.5, 0.87], [12.9, 8.67, 6.73], [13.78, 7.33, 2.6], [8.93, 3.7, 5.52], [9.2, 1.08, 0.24], [0.79, 12.47, 10.82], [7.88, 5.87, 10.93]], "Sb": [[4.18, 7.99, 12.47], [1.5, 9.13, 12.71], [13.98, 12.16, 14.46], [0.57, 3.23, 2.09], [3.06, 6.39, 4.13], [1.32, 4.39, 10.17], [7.56, 9.02, 12.98], [3.81, 13.59, 5.5], [1.6, 11.51, 3.23], [6.33, 4.34, 13.79], [11.63, 13.08, 2.39], [12.06, 1.19, 9.66], [10.29, 7.04, 2.59], [8.4, 0.91, 7.47], [4.23, 14.49, 11.91], [5.9, 10.09, 3.38], [4.7, 8.57, 7.63], [3.57, 3.46, 6.66], [12.92, 8.48, 13.82], [1.95, 4.8, 13.06], [3.32, 2.23, 2.35], [6.0, 13.27, 8.47]], "Se": [[10.51, 13.81, 9.58], [9.26, 4.55, 9.46], [7.28, 7.96, 9.95], [13.63, 0.56, 11.62], [6.25, 0.41, 10.3], [12.75, 4.95, 8.0], [10.76, 3.13, 0.36], [1.57, 12.34, 5.68], [6.92, 2.95, 6.88], [7.4, 2.02, 1.7], [14.33, 8.33, 8.64], [8.85, 12.69, 2.16], [2.72, 6.54, 9.54], [5.87, 4.67, 11.25], [11.72, 10.25, 1.55], [6.34, 11.33, 10.2], [10.51, 2.1, 6.76], [2.47, 8.69, 6.32], [11.21, 7.83, 10.28], [12.55, 4.24, 11.59], [4.56, 4.28, 3.31], [11.24, 12.46, 5.45], [14.61, 7.17, 12.17], [3.51, 13.65, 8.3]], "Te": [[2.46, 10.5, 10.05], [6.1, 13.86, 13.9], [5.69, 10.76, 6.17], [0.13, 2.84, 14.1], [5.03, 6.69, 0.05], [1.55, 13.16, 13.28], [12.25, 6.12, 0.36], [7.6, 14.42, 4.95], [11.32, 1.11, 3.33], [14.67, 13.62, 2.07], [3.32, 2.58, 9.34], [9.57, 11.12, 12.97], [3.9, 2.77, 13.85], [9.3, 10.71, 8.4], [0.35, 9.24, 0.78], [3.92, 12.92, 2.5], [4.62, 10.52, 13.72], [11.61, 13.97, 14.34], [7.83, 5.51, 2.71], [13.28, 11.19, 11.03], [14.23, 9.27, 4.64], [3.59, 8.83, 2.53], [5.71, 6.4, 6.05], [2.31, 1.35, 5.12], [7.87, 8.91, 1.04], [0.99, 4.81, 6.34], [13.9, 14.5, 7.92], [9.05, 6.45, 13.17], [12.1, 5.4, 4.18], [8.67, 1.66, 12.39], [9.28, 8.52, 5.08], [1.31, 5.92, 1.78]]}}, "density": {"method": "The volume that VASP's r²SCAN+rVV10 gave after the learned potential's quench.", "known_error": "It was about 4% under the measured density in 32 chalcogenide glasses and films.", "g_per_cm3": 5.29}, "thermal_conductivity": {"method": "Calculated by the harmonic theory of Allen and Feldman, in r²SCAN+rVV10 without spin, by our plane-wave PAW DFT code. That relaxed the cell's atoms again at its volume, to 0.003 eV/Å, and found its force constants by perturbation theory, at 300 eV and Γ. They were interpolated to 4×4×4 wavevectors, with the long-ranged forces of the Born charges. A mode's diffusivity sums its couplings to the others by the heat flux, and we gave that sum's delta function a Gaussian's standard deviation of 0.32 meV, which is four spacings of the lower half of the modes. The modes have Bose–Einstein statistics, and the structure is frozen at every temperature. Anharmonicity, the long free paths of sound waves, any electrons' heat and a film's interfaces are left out.", "known_error": "It usually reads low, and it failed its check on changes. For about 35 chalcogenide glasses and films at room temperature, it gave a median of about 0.75 of the measured value, and 0.6 to 1.15 for eight in ten. Most bulk selenides read about 0.7, as did Ge₂Sb₂Te₅, the best-measured film, while one laboratory's films and two Te-rich glasses mostly read high. It followed the changes among bulk Ge–Ga–Se glasses, but among like tellurides it did worse than assuming none. Other temperatures are unchecked, and many such glasses soften or crystallise below 600 K.", "cautions": ["Some of these results are doubtful; see the notes after them."], "at_300_k_w_per_m_k": 0.146, "along_x_y_and_z_at_300_k_w_per_m_k": [0.142, 0.141, 0.156], "by_temperature_w_per_m_k": {"100 K": 0.136, "150 K": 0.142, "200 K": 0.145, "250 K": 0.146, "300 K": 0.146, "400 K": 0.147, "500 K": 0.147, "600 K": 0.148}, "notes_on_the_results": {"cautions": ["In this cell, some interpolated modes away from Γ are imaginary, and are left out."]}}, "dielectric_response": {"method": "Perturbation theory in r²SCAN+rVV10 by our DFT code, on one shifted k-point, with the ions' part from the harmonic modes at Γ. One soft mode can dominate that part in a cell.", "known_error": "These weren't checked against measurements, and defect levels in a quenched cell's gap can inflate them. In 99 chalcogenide cells the electronic constant was a median 6% above that of a method in VASP, and the static one 9%. In this cell, the program warned that the k-points may be too few for this response.", "electronic_dielectric_constant": 15.0, "static_dielectric_constant": 40.9, "mean_born_charges_e": {"Ge": 2.16, "Sb": 2.84, "Se": -2.13, "Te": -1.84}}, "notes_on_the_results": {"remarks": ["1 of the 6 melts showed Bragg peaks at first, and ended amorphous only when cooled again, faster."]}, "run_times": ["r²SCAN+rVV10 relaxation, perturbation theory with a field and Allen–Feldman sums in our DFT code (100 atoms): 1,294 s on 16 vCPUs (AMD EPYC)."]}